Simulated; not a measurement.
{"formula": "PrV2Al20", "space_group": "Fd-3m", "property": "electric field gradients and quadrupole couplings", "method": {"name": "r²SCAN", "program": "our DFT code", "known_error": "In our tests on 74 crystals, 83 quadrupole couplings of various elements lay typically 10% from the measured ones, and within 25% four times in five, though small ones can be far off."}, "notes": ["The gradients are for atoms at rest. Vzz is the tensor's principal value of largest size. A coupling is the size of eQVzz/h, for the isotope's tabulated quadrupole moment Q (Stone, IAEA, INDC(NDS)-0833, 2021). A site's number counts its element's sites in the structure's order.", "In our tests on five metals of lanthanides with 4f in the core, each relaxed in both codes, our DFT code's and VASP's gradients at atoms other than the lanthanide and Pt differed by up to a quarter, and small ones and their asymmetries by more.", "Any hyperfine field from the 4f moments of Pr is left out.", "The remaining notes are on the crystal's structure and ground state.", "Pr is calculated as trivalent, with its 4f electrons held in the core, so their moment and levels are left out. Its PAW file is pslibrary's, regenerated with an added f projector that was set by agreement with VASP."], "caution": "Some of these results are doubtful; see the notes after them.", "structure": {"origin_choice": 2, "cell": {"a": 14.465}, "sites": [["Pr", "8a", 0.125, 0.125, 0.125], ["V", "16d", 0.5, 0.5, 0.5], ["Al", "16c", 0, 0, 0], ["Al", "48f", 0.4872, 0.125, 0.125], ["Al", "96g", 0.0584, 0.0584, 0.3269]], "relaxed_in": "r²SCAN", "starting_structure": "a calculated one from the Materials Project"}, "values": {"sites": {"Pr": {"Vzz_1e21_V_per_m2": 0.0}, "V": {"Vzz_1e21_V_per_m2": -2.22, "asymmetry": 0.0, "isotope": "51V", "quadrupole_coupling_size_MHz": 2.8, "highest_NQR_line_MHz": 0.599}, "Al1": {"Vzz_1e21_V_per_m2": -1.13, "asymmetry": 0.0, "Vzz_axis": "along ⟨111⟩ (towards a neighbouring Pr)", "isotope": "27Al", "quadrupole_coupling_size_MHz": 4.0, "highest_NQR_line_MHz": 1.2}, "Al2": {"Vzz_1e21_V_per_m2": -3.47, "asymmetry": 0.18, "Vzz_axis": "along ⟨110⟩ (towards a neighbouring V)", "isotope": "27Al", "quadrupole_coupling_size_MHz": 12.3, "highest_NQR_line_MHz": 3.67}, "Al3": {"Vzz_1e21_V_per_m2": 1.57, "asymmetry": 0.41, "Vzz_axis": "along ⟨110⟩", "isotope": "27Al", "quadrupole_coupling_size_MHz": 5.56, "highest_NQR_line_MHz": 1.62}}}, "ground_state": {"method": "r²SCAN", "program": "our DFT code", "energy_above_hull_meV_per_atom": 0, "magnetic_order_without_4f_moments": "none"}, "notes_on_the_results": {"notes": ["By Löwdin's projections, Al1's p orbital along the axis of Vzz holds 0.67 electrons, and the two across it 0.60 each on average; Al2's p orbital along the axis of Vzz holds 0.83 electrons, and the two across it 0.67 each on average; Al3's p orbital along the axis of Vzz holds 0.67 electrons, and the two across it 0.74 each on average. These counts move charge from anions to cations, so they compare only between sites with like neighbours, and to about 0.03 electron. In our tests an imbalance of under 0.2 electron followed the gradient poorly.", "At V, a coarser mesh of k-points may change the gradient by up to a quarter, or by 0.04 × 10²¹ V/m² where it is small."]}, "run_times": {"this_property": ["Our DFT code, r²SCAN single point with electric field gradients, 2 runs (46 atoms): 10 s (4×4×4 k-mesh) and 11 s (5×5×5 k-mesh) on 16 vCPUs (AMD EPYC).", "Our DFT code, r²SCAN single point (46 atoms, 5×5×5 k-mesh): 15 s on 16 vCPUs (AMD EPYC).", "Together these used 9.6 vCPU-minutes."]}}